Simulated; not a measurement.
{"step": "W(OH)F4* + H* → WF4* + H2O*", "face": "tetragonal WSi₂(112)", "about": "Part of a network of reactions for the thermal atomic layer deposition of WSi2 on itself. The slab was cut from the crystal at rev-vdW-DF2's lattice (a = 3.226, c = 7.858 Å), and is 8.4 Å thick, with its lowest 57% of atoms held and Si outermost. In rev-vdW-DF2 it had the lowest surface energy of 19 endings of 9 low-index faces that aren't polar, each in its smallest cell, at chemical potentials midway between those of the film's equilibria with its two neighbouring solids. In rev-vdW-DF2's tests of this slab with Cl, CO and an adatom, a finer k-mesh than the energies' moved an energy of adsorption by up to 0.005 eV (0.3%), a wider cell (where the site was the same) by 0.04 eV (2.4%), and more held layers by 0.09 eV (5.5%), where the percentages are of those energies' mean size. Its outer atoms shift off their symmetric places, in patterns that lie within 0.02 eV a cell of one another. The film is taken to be this form of the crystal, though it may grow in another, or be amorphous.", "method": "Plane-wave PAW DFT in our DFT code. rev-vdW-DF2 made the structures and vibrations, from starts that learned potentials proposed, and r²SCAN+rVV10, optB88-vdW and RPBE are single points on those structures. optB88-vdW is close kin to rev-vdW-DF2, so their agreement shows little, and RPBE has no dispersion, so it binds large fragments too weakly. A star marks what is adsorbed. Each fragment is alone in its cell on a clean face, where a film that grows is crowded and rough. Energies are electronic, with no zero-point energy unless they say so. The slab is W24Si60, with its lowest 48 atoms held, in a cell of 1.24 nm² by 25 Å, with a dipole correction. Its k-mesh is 2×2 shifted for structures and 3×3 for energies, which are extrapolated from a Gaussian smearing of 0.2 eV. Each energy had a search for lower electronic states. rev-vdW-DF2's also tested for a magnet, and the other methods have spin only where it found one. Wavenumbers are with the slab held still, so by the reduced mass the stretch of a bond to one of its atoms is too low, by up to about half where that atom is much the lighter. Reactants and products are each at their lowest found, and apart, from runs that aren't among those timed here. Atoms count as bonded within 1.22 times the sum of their covalent radii plus 0.1 Å, and hollows of different stacking aren't told apart.", "search": "The learned potential PET-MAD began 36 scans and 80 guesses with the bonds half made, and refined the lowest. Another learned potential climbed from 32 copies of the lowest tops. DFT tried 1 of the lowest paths, and a lower one may exist. Moves between sites and conformers are taken to be faster than the step. One calculator jumped between all these structures, which is the likely cause of any warning on its trajectory's energy.", "known_errors": ["Against 15 barriers of small molecules on Ru, Rh, Ir and NiAl, derived from measurements (three are those of functionals that match molecular beams, one of them RPBE), the mean absolute error was 0.41 eV (46% of the mean size) in rev-vdW-DF2, 0.50 (55%) in r²SCAN+rVV10, 0.35 (39%) in optB88-vdW and 0.16 (18%) in RPBE. On average rev-vdW-DF2 put the 7 from the gas 0.56 eV (77%) too low, the 5 splittings on the surface 0.29 eV (31%) too low and the 3 recombinations 0.28 eV (22%) too high. In rev-vdW-DF2, 29 differences between them of over 0.2 eV (0.87 on average) were 58% off, and 86% had the right sign. So rev-vdW-DF2 missed our pass mark (0.2 eV and 25%, with differences under 50% off and 85% right in sign). RPBE met it. Trends between faces are barely tested. No measured case had a halogen, a precursor or a large ligand, or was on Mo or a silicide.", "In all 26 whole reactions that were checked against tabulated enthalpies (of metal halides, carbonyls and RuO₄), all four methods put the way from the gaseous precursor to the film too far uphill, by a mean 1.6 to 1.9 eV a molecule (47% to 57% of the mean size). Their spread doesn't show this error, and how it's shared among the steps is unknown.", "A random 162 steps were searched again on PET-MAD alone, about three times as hard and from another seed. In rev-vdW-DF2 its top was over 0.1 eV lower (about 14% of a typical barrier) in 24, and that much higher in 11. Only 10 of the lower ones were converged saddles that lead to the products, and those were at most 0.5 eV lower.", "As a test of the program alone, VASP made r²SCAN+rVV10 single points on the same structures for 1099 steps of smaller fragments without spin. Its barriers differed from our DFT code's by a mean 0.004 eV (0.6% of their mean size), and by at most 0.03."], "outcome": "On the lowest proposed path DFT couldn't converge this step's saddle, so the barrier is only an estimate, which may be too high or too low. The top is no stationary point: DFT relaxed it with its reacting coordinates held where PET-MAD's path was highest, and with springs on any other bond within the adsorbate that was about to part. ", "reaction_energy_eV": {"rev-vdW-DF2": 1.32, "r²SCAN+rVV10": 1.53, "optB88-vdW": 1.39, "RPBE": 1.01, "range": "0.52 eV, 40% of their mean size (0.21 eV without RPBE)", "signs": "agree"}, "in_rev-vdW-DF2": {"apart": {"W(OH)F4*": "W to 2 Si and 1 W; F to 1 Si; O to 1 Si", "H*": "H to 1 Si", "WF4*": "W to 2 Si; F to 1 Si", "H2O*": "O to 1 Si"}, "at_the_top": {"bonds_to_the_slab_Å": {"W1–Si(s)": [2.44], "O6–Si(s)": [1.77], "H8–W(s)": [2.03]}, "own_bonds_Å": {"W1–F2": 1.88, "W1–F3": 1.87, "W1–F4": 1.88, "W1–F5": 1.89, "O6–H7": 0.98}, "bader_charge_e": -1.02, "bader_charges_e": {"W1": 2.05, "F2": -0.62, "F3": -0.61, "F4": -0.62, "F5": -0.64, "O6": -1.28, "H7": 0.58, "H8": 0.13}, "work_function_eV": {"clean": 4.63, "with_it": 4.88}, "d_band_centre_of_the_bonded_atoms_when_clean_eV": -0.31, "moment_of_the_cell_μB": 0.85, "largest_move_of_a_slab_atom_Å": 0.51, "wavenumbers_cm-1": "1229i 10 20 30 63 98 103 112 148 176 183 204 235 263 267 508 514 614 633 638 644 789 1059 3595", "structure_Å": "W1 0.00 0.00 2.53; F2 -1.85 -0.22 2.81; F3 -0.15 1.82 2.93; F4 0.17 -1.84 2.85; F5 1.86 0.18 2.84; O6 2.62 2.82 1.62; H7 3.26 2.39 2.22; H8 1.94 1.95 0.79; Si(s) 0.01 0.13 0.10; Si(s) 3.12 3.45 0.05; W(s) 1.69 1.56 -1.18"}}, "run_times": ["a search for a fragment's poses with the learned potential PET-MAD (91 atoms): 820 s on 16 vCPUs (AMD EPYC).", "a search for a step's saddles with the learned potential PET-MAD (92 atoms): 5,175 s on 16 vCPUs (AMD EPYC).", "rev-vdW-DF2 search for a saddle and its ends in our DFT code, with the learned potential PET-MAD choosing the steps (92 atoms): 9,493 s on 16 vCPUs (AMD EPYC).", "rev-vdW-DF2 relaxation of a slab in our DFT code (84 atoms): 26 s on 16 vCPUs (AMD EPYC).", "rev-vdW-DF2 single point on a slab in our DFT code, with a search for lower electronic states, 3 runs (84 to 92 atoms): 16 to 477 s each on 16 vCPUs (AMD EPYC).", "r²SCAN+rVV10 single point on a slab in our DFT code, with a search for lower electronic states, 2 runs (84 to 92 atoms): 82 to 812 s each on 16 vCPUs (AMD EPYC).", "optB88-vdW single point on a slab in our DFT code, with a search for lower electronic states, 2 runs (84 to 92 atoms): 29 to 226 s each on 16 vCPUs (AMD EPYC).", "RPBE single point on a slab in our DFT code, with a search for lower electronic states, 2 runs (84 to 92 atoms): 19 to 209 s each on 16 vCPUs (AMD EPYC).", "searches for saddles and their ends with a learned potential, and not DFT (92 atoms): 22 s on one shared H100.", "rev-vdW-DF2 force constants of an adsorbate by finite differences in our DFT code, 2 runs (92 atoms): 624 to 625 s each on 16 vCPUs (AMD EPYC)."]}